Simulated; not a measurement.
{"formula": "MnPS3", "space_group": "C2/m", "property": "the paramagnet's gap, local moments and mass enhancement, from its d electrons' repulsion", "method": {"name": "DFT+DMFT, starting from the crystal as relaxed in r²SCAN+rVV10", "program": "w2dynamics 1.1.5; Quantum ESPRESSO 7.5; TRIQS 4.0.2", "settings": {"double_counting": "following", "bands": "pbesol", "kelvin": 600, "anion_u": true}, "run_in": "PBEsol+DMFT at 600 K", "by_quantity": ["band gap: PBEsol+DMFT at 600 K, paramagnetic"], "in_general": "Dynamical mean-field theory solves open d shells' density–density repulsion by quantum Monte Carlo, without magnetic order, spin–orbit coupling or correlations between atoms. It starts from DFT, with a fixed U lowering anions' p levels. U is from linear response (±0.5 eV), and J 70% of the atom's. Gaps are mostly within 1 eV of measurement (Fe₂O₃'s is nearly doubled), γ within about threefold. Some Mott insulators stay metallic. This calculation starts from PBEsol's bands. In our tests its gaps on r²SCAN's and PBEsol's bands differed by up to about 0.8 eV, either way. On r²SCAN's its γ was lower in 9 of 10 metals, typically by 15%, and so further below measurement in 8. On r²SCAN's bands over a third of the high-spin oxides of Mn, Fe and Co didn't settle, and so got no values. On PBEsol's, the fluoride MnF₂'s gap is 2 to 4 eV too narrow. Quantum ESPRESSO gives the bands and U. TRIQS gives the orbitals and lattice sums, and w2dynamics the Monte Carlo, which TRIQS repeats. Our own scripts run the loop, fit the self-energy, and derive gaps, masses and γ.", "caveats": ["A broad band may give none, though it holds many states. The gap is found from a self-energy that is continued from imaginary frequencies, so gaps that differ by under about 0.4 eV may differ only by noise.", "Hund's coupling, the double counting and the use of a U on anions were chosen here to suit measured gaps, masses and heat capacities, perhaps including this crystal's."]}, "values": {"paramagnet's_state_by_DMFT_(insulator_semimetal_bad_metal_damped_metal_or_Fermi_liquid)": "insulator", "paramagnet's_gap_by_DMFT_in_eV": 2.5, "magnetic_ions'_share_of_the_states_at_the_poorer_edge_of_the_gap_by_DMFT_taken_as_0_if_there_is_no_gap_or_a_wide_band_sets_it_in_%": 16, "mass_enhancement_by_DMFT": null, "electronic_heat_capacity_coefficient_γ_by_DMFT_per_formula_unit_in_mJ/(mol_K²)": null, "paramagnet's_largest_lasting_local_moment_along_one_axis_by_DMFT_in_μB": 4.8, "largest_instantaneous_local_moment_along_one_axis_by_DMFT_in_μB": 4.79}, "structure": {"cell": {"a": 6.03, "b": 10.45, "c": 6.781, "beta": 107.02}, "sites": [["Mn", "4g", 0, 0.1673, 0], ["P", "4i", 0.4438, 0, 0.8305], ["S", "4i", 0.2558, 0, 0.248], ["S", "8j", 0.2449, 0.3373, 0.2497]], "relaxed_in": "r²SCAN+rVV10", "starting_structure": "a calculated one from the Materials Project"}, "notes_on_the_results": {"notes": ["DFT+DMFT of the paramagnet at 600 K, by w2dynamics and TRIQS on Quantum ESPRESSO's PBEsol bands without spin. A fixed U, from linear response in other compounds, acts on the p shells: 2 eV on P and 3 eV on S. The d shells have U from linear response and J at 70% of the free atom's: 5.8 and 0.76 eV for Mn.", "The paramagnet is an insulator, with a gap of 2.5 eV, where the bands have none. In their nearest 0.5 eV, the main bodies of states are 36% Mn d on the filled side and 16% Mn d on the empty one.", "Mn's d shell holds 5.13 electrons with its share of the bonds (5.78 in the bands), and that number fluctuates by ±0.44. Electrons in each orbital, lowest level first (x lies along a, and z at right angles to a and b): t₂g 1.00; t₂g 1.00; t₂g (dz²) 1.01; eg 1.06; eg 1.06.", "Mn's moment is 4.79 μB at any instant, as a root mean square along one axis, and 4.77 μB of that lasts rather than being screened. Its d states peak at about −3.5, −1.7 and +3.0 eV from the middle of the gap. Peaks that lie over 1 eV away are rough, and may merge. A broad band may give none, though it holds many states. The gap is found from a self-energy that is continued from imaginary frequencies, so gaps that differ by under about 0.4 eV may differ only by noise."]}, "run_times": {"this_calculation": ["Quantum ESPRESSO, DFPT@PBEsol linear-response Hubbard U with its ground state (10 atoms, 1 perturbed atom, coarse k- and q-meshes): 2.4 min on 16 vCPUs (AMD EPYC)."]}}